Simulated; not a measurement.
{"formula": "K2ZnO2", "space_group": "Ibam", "property": "orbital make-up of the electronic states", "method": {"name": "r²SCAN, with Löwdin's projections of the states", "program": "our DFT code", "known_error": "In our tests on 61 crystals, our DFT code and VASP agreed within 0.05 eV on a centre and 1 point on a share nine times in ten, but another choice of orbitals often changes a share by 10 to 60% of itself, and typically moves a centre by 0.1 eV, or by 0.3 for an early metal's d and 0.7 for a metal's p."}, "notes": ["Our DFT code projects the states on free atoms' orbitals, made orthogonal by Löwdin's method, and our own script averages over energy, so counts and shares are approximate.", "A shell's centre is the mean energy of the middle 80% of its filled states, over all its element's atoms, and its marks are the means around their 10% and 90% points. Its count includes its share of the bonds, so a formally empty shell has one too.", "What a shell has below the lowest energy that is counted, as in the 2s bands of N, O and F, is left out, so its count can be short.", "In our tests against measurement (in arXiv:1505.05245 and arXiv:2007.11150), r²SCAN put the d states of Zn and Cd 1.6 to 3.2 eV too high.", "Energies are from the valence-band top, and states are counted down to −12 eV, or −17 for K 3p and Zn 3d. A shell may have gaps between its marks, so its centre is a mean and needn't be a level. Weight in a distant band can pull a mark far out, and the centre too.", "The shares of the highest filled and the lowest empty state are means over any states that are degenerate with them. Those within 0.3 eV can differ, since a flatter band nearby can outweigh that state.", "The remaining notes are on the crystal's structure and ground state.", "The gap in r²SCAN is typically 20 to 30% too narrow, by our tests."], "caution": "Some of these results are doubtful; see the notes after them.", "values": {"filled_shells": {"K 3p": {"electrons_per_atom": 6.0, "centre_eV": -13.24, "lower_mark_eV": -13.7, "upper_mark_eV": -13.0}, "Zn 3d": {"electrons_per_atom": 10.0, "centre_eV": -4.74, "lower_mark_eV": -5.1, "upper_mark_eV": -2.7}, "O 2p": {"electrons_per_atom": 5.4, "centre_eV": -1.43, "lower_mark_eV": -4.1, "upper_mark_eV": -0.3}}, "shares_within_0.3_eV_of_the_valence_band_top_percent": {"O 2p": 83, "Zn 3d": 13, "the rest": 4}, "shares_within_0.3_eV_of_the_conduction_band_bottom_percent": {"O 2p": 7, "the rest": 92}, "shares_of_the_highest_filled_state_percent": {"O 2p": 83, "Zn 3d": 14, "the rest": 3}, "shares_of_the_lowest_empty_state_percent": {"O 2p": 4, "the rest": 95}}, "structure": {"cell": {"a": 5.952, "b": 10.438, "c": 5.373}, "sites": [["K", "8j", 0.1372, 0.3475, 0], ["Zn", "4a", 0, 0, 0.25], ["O", "8j", 0.1854, 0.0957, 0]], "relaxed_in": "r²SCAN", "starting_structure": "a calculated one from the Materials Project"}, "ground_state": {"method": "r²SCAN", "program": "our DFT code", "energy_above_hull_meV_per_atom": 0, "magnetic_order": "none"}, "notes_on_the_results": {"notes": ["The highest energy at which K 3p holds most of the states is −12.89 eV, and the next band begins 7.30 eV above that.", "The rest of the states lies in shells that aren't named, such as most elements' outer s, or in no orbital, as between the atoms. At the conduction-band bottom it is so large that the named shells are a poor description. Most metals' empty p shells aren't projected on, so their neighbours' counts and shares take in part of that weight."]}, "run_times": {"this_property": ["Our DFT code, r²SCAN single point with density of states (10 atoms, 6×6×6 k-mesh, 12×12×12 k-mesh for the density of states): 15 s on 16 vCPUs (AMD EPYC)."]}}